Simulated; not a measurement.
{"material": "amorphous SiO₂/largely crystalline HfO₂ with an oxide layer of 75% Lu and 25% Zr", "family": "dipole layers between amorphous silica and largely crystalline hafnia", "design": {"dopant": "Lu", "codopant": "Zr", "share": 25}, "added_cations_1e14_per_cm2": {"Lu": 5.44, "Zr": 1.81}, "method": "Learned potentials made this structure. NEP89 quenched the two films, and PET-MAD relaxed them, and then, with every mass set to 25 u, melted the middle of the stack at 5000 K, held it at 3200 K for 4.5 ps, cooled it to 1400 K in 9 ps and then to 100 K, and relaxed it. r²SCAN at 500 eV (PAW, Γ point, dipole correction) then relaxed it for up to 12 steps, towards 0.12 eV/Å. Atoms tagged 0 stayed where the potentials put them, and those tagged 2 moved as one body. The undoped stacks' and crystalline oxides' values were calculated beforehand in the DFT code, with the same PAW files. A threshold shift is the vacuum step of a blank, which is the same stack with a layer of HfO₂, less this stack's.", "check_against_measurements": "This method missed its check: for six elements, differences between mean shifts were 0.32 V off, where 0.25 was allowed and predicting no change gives 0.44. That supports a large change's direction, and not its size. The other quantities are unchecked. No measured shift was compared for Lu. No measured shift was compared for Zr.", "limits": "There is no silicon channel, gate metal or fixed charge, and the layer was put at the interface by hand. The potentials have no explicit long-range electrostatics. PET-MAD's energies favour large dipoles more than r²SCAN's do, so it probably exaggerates differences between layers. The slab's free faces can set its gap. The melt's height is fixed by an assumed volume for each oxide, which the added thickness mostly repeats.", "note": "This is one small glass. Its step scatters from glass to glass by 0.6 to 1.2 V, depending on the layer, so only the mean of many is a prediction. A state's shares are as the DFT code divides it among the atoms, and another division would give other shares.", "zero_of_the_shifts": "The blank only adds HfO₂ to HfO₂, which should shift nothing, yet its vacuum step lies 0.26 ± 0.05 V from that of the stack with no layer, for an unknown cause. So the zero of these shifts is unsure by about that much, and those from the blank were mostly more negative than the measured ones. This layer's mean shift is negative from the blank and positive from the stack with no layer, so the calculation doesn't show which way it moves a threshold.", "threshold_shift_of_all_cells_V": {"mean": -0.255, "standard_error": 0.071, "cells": 127, "mean_from_the_stack_with_no_layer": 0.009}, "r2SCAN": {"vacuum_step_hafnia_less_silica_eV": -1.698, "slab_gap_eV": 3.97, "highest_filled_state_shares": {"Si": 0.04, "O": 0.88, "Hf": 0.0, "Lu": 0.09, "Zr": 0.0}, "lowest_empty_state_shares": {"Si": 0.0, "O": 0.39, "Hf": 0.61, "Lu": 0.0, "Zr": 0.0}, "threshold_shift_V": -0.168, "largest_force_left_eV_per_angstrom": 0.314, "dopants": {"Lu": {"effective_coordination_number": 5.21, "oxygen_bond_angstrom": 2.213, "share_of_its_oxygens_on_Si": 0.58, "share_of_its_oxygens_on_Hf": 0.46}, "Zr": {"effective_coordination_number": 4.62, "oxygen_bond_angstrom": 2.052, "share_of_its_oxygens_on_Si": 0.45, "share_of_its_oxygens_on_Hf": 0.45}}, "Si_O_Si_bridges": 41, "oxygens_on_one_Si": 15, "O_O_bonds": 0}, "structure_from_the_learned_potentials": {"cell_angstrom": [10.5, 10.5, 29.0], "elements": "Si O O O O Si O Si O O O O O O O O Si O O O O Si Si O Si Si Si Si O O O O O O O O O Si O O O Si Si O O O Si O Si Si Si Si O O Si O O O O O O O Si Si O O Si Si O Si O O O O O O O Hf O O O O O O Hf Hf Hf Hf Hf Hf Hf O O Hf Hf Hf Hf Hf Hf Hf Hf Hf Hf O O O O O Hf O O O Hf O O Hf O O O O O O O O O O O O O Hf O O Hf O O O O O Hf O O O O O O O Lu O O O Zr Zr Lu O Lu O O O O O Lu Lu Lu O O", "tags": "000001100110010111111111100010001000000110111110011101001001010011111110221112121112121112222121111112212212211121221112221222122211222211122112111111111111111111111", "positions_angstrom": [[9.438, 1.567, 7.296], [3.667, 6.087, 7.455], [10.252, 8.343, 5.675], [7.912, 2.169, 7.449], [0.241, 3.894, 8.577], [2.279, 1.176, 10.601], [5.396, 0.6, 11.445], [0.986, 3.529, 7.204], [6.335, 0.138, 7.21], [5.852, 6.126, 12.107], [3.612, 2.026, 10.165], [3.45, 8.221, 8.978], [4.907, 9.695, 5.318], [1.05, 2.256, 10.604], [9.073, 8.654, 8.175], [0.239, 9.319, 15.3], [10.007, 8.229, 12.265], [5.62, 8.575, 11.114], [0.01, 5.261, 11.129], [3.969, 9.175, 13.0], [7.619, 7.339, 10.28], [6.099, 7.076, 10.794], [5.3, 9.705, 12.196], [0.116, 1.202, 13.68], [9.914, 4.805, 9.66], [6.342, 1.71, 7.565], [2.511, 9.424, 8.388], [1.383, 8.343, 5.879], [9.273, 1.149, 11.253], [2.467, 2.821, 7.326], [5.47, 8.047, 7.259], [5.261, 2.635, 6.749], [9.344, 6.817, 12.882], [9.355, 0.16, 6.515], [1.267, 4.969, 6.529], [10.402, 2.577, 6.44], [9.43, 6.233, 8.915], [3.481, 10.419, 5.73], [10.253, 1.352, 8.69], [2.014, 10.416, 9.552], [5.316, 6.5, 9.486], [2.72, 5.62, 6.209], [5.39, 5.796, 13.695], [0.313, 4.959, 13.987], [5.995, 1.814, 9.132], [2.427, 0.593, 12.049], [0.284, 10.056, 16.711], [7.583, 8.795, 5.93], [6.082, 9.27, 6.395], [5.183, 1.918, 10.51], [4.764, 8.773, 14.497], [8.995, 7.68, 9.485], [2.229, 6.995, 5.445], [9.056, 3.446, 10.104], [9.071, 9.065, 6.586], [2.196, 9.582, 5.16], [8.026, 1.391, 13.556], [1.453, 8.596, 7.485], [3.56, 4.339, 5.542], [8.734, 4.126, 12.762], [3.37, 10.364, 7.37], [9.994, 8.242, 10.636], [4.518, 7.212, 8.268], [3.714, 2.834, 6.229], [9.202, 9.561, 12.781], [0.939, 8.183, 12.994], [9.331, 0.698, 12.823], [9.886, 5.235, 12.664], [1.762, 9.726, 17.38], [10.008, 2.082, 10.145], [5.864, 3.112, 11.364], [3.457, 1.497, 5.299], [0.254, 9.879, 21.814], [3.758, 2.105, 22.022], [10.401, 1.159, 16.828], [8.911, 5.97, 19.76], [3.55, 1.031, 18.414], [7.257, 0.633, 23.402], [5.536, 3.45, 20.167], [7.253, 9.878, 21.815], [1.196, 1.108, 19.414], [3.898, 3.554, 18.153], [2.114, 3.584, 20.131], [5.505, 7.04, 23.833], [7.245, 4.801, 19.731], [3.756, 0.631, 23.401], [8.95, 2.373, 18.22], [7.408, 10.162, 19.597], [3.643, 10.414, 16.536], [2.005, 8.47, 22.298], [9.006, 3.223, 22.318], [9.004, 4.597, 23.787], [2.006, 1.783, 23.838], [8.882, 7.436, 18.245], [5.506, 8.47, 22.298], [0.222, 9.972, 19.705], [1.981, 2.593, 18.324], [5.518, 2.182, 18.43], [5.576, 7.444, 18.604], [3.858, 4.899, 19.69], [3.852, 10.039, 19.77], [7.254, 5.889, 23.412], [3.755, 5.89, 23.412], [5.455, 8.72, 20.208], [9.004, 7.038, 23.833], [5.504, 9.844, 23.765], [5.584, 6.038, 20.07], [2.003, 4.597, 23.787], [5.506, 3.221, 22.319], [5.276, 7.226, 14.468], [7.133, 3.594, 18.044], [5.422, 9.588, 15.849], [0.255, 5.889, 23.411], [3.242, 8.859, 15.225], [3.753, 4.629, 21.833], [0.256, 0.633, 23.401], [0.194, 3.713, 18.342], [7.188, 8.718, 18.206], [4.016, 6.284, 18.069], [0.254, 4.631, 21.831], [5.505, 4.598, 23.786], [7.256, 4.631, 21.832], [0.313, 6.963, 18.656], [0.256, 2.108, 22.022], [9.008, 9.842, 23.766], [2.004, 7.039, 23.831], [4.178, 4.785, 13.961], [3.755, 7.353, 22.016], [0.254, 7.352, 22.014], [9.006, 8.468, 22.298], [8.788, 3.39, 20.093], [5.633, 0.711, 19.827], [2.007, 3.222, 22.318], [9.006, 1.782, 23.84], [7.255, 7.352, 22.015], [7.257, 2.107, 22.023], [7.309, 1.058, 17.818], [2.89, 1.014, 15.052], [0.342, 5.158, 19.753], [5.508, 1.782, 23.84], [2.006, 9.844, 23.766], [2.055, 8.933, 20.086], [8.97, 8.729, 20.172], [3.75, 9.878, 21.813], [7.095, 6.171, 17.966], [6.153, 9.673, 13.604], [3.849, 3.014, 15.192], [6.704, 4.973, 14.326], [1.766, 6.727, 16.388], [8.923, 3.264, 16.206], [2.261, 7.436, 18.063], [6.975, 3.18, 12.977], [0.348, 7.067, 14.974], [2.191, 6.06, 19.783], [1.922, 10.028, 13.716], [9.857, 9.31, 17.842], [5.037, 1.63, 16.514], [9.142, 6.644, 16.346], [5.73, 2.319, 14.248], [4.042, 8.858, 18.122], [7.761, 5.017, 16.21], [0.213, 2.841, 15.144], [6.67, 0.748, 15.281], [1.956, 3.125, 16.306], [9.082, 0.789, 19.62]]}, "structure_after_r2SCAN": {"cell_angstrom": [10.5, 10.5, 29.0], "elements": "Si O O O O Si O Si O O O O O O O O Si O O O O Si Si O Si Si Si Si O O O O O O O O O Si O O O Si Si O O O Si O Si Si Si Si O O Si O O O O O O O Si Si O O Si Si O Si O O O O O O O Hf O O O O O O Hf Hf Hf Hf Hf Hf Hf O O Hf Hf Hf Hf Hf Hf Hf Hf Hf Hf O O O O O Hf O O O Hf O O Hf O O O O O O O O O O O O O Hf O O Hf O O O O O Hf O O O O O O O Lu O O O Zr Zr Lu O Lu O O O O O Lu Lu Lu O O", "tags": "000001100110010111111111100010001000000110111110011101001001010011111110221112121112121112222121111112212212211121221112221222122211222211122112111111111111111111111", "positions_angstrom": [[9.438, 1.567, 7.296], [3.667, 6.087, 7.455], [10.252, 8.343, 5.675], [7.912, 2.169, 7.449], [0.241, 3.894, 8.577], [2.32, 1.232, 10.52], [5.442, 0.744, 11.501], [0.986, 3.529, 7.204], [6.335, 0.138, 7.21], [5.849, 6.359, 12.058], [3.641, 2.123, 10.12], [3.45, 8.221, 8.978], [4.907, 9.695, 5.318], [1.046, 2.262, 10.61], [9.073, 8.654, 8.175], [0.319, 9.359, 15.101], [10.077, 8.25, 12.168], [5.668, 8.76, 10.935], [0.113, 5.265, 11.052], [4.069, 9.193, 12.947], [7.677, 7.404, 10.295], [6.128, 7.232, 10.723], [5.378, 9.786, 12.135], [0.237, 1.189, 13.409], [9.927, 4.82, 9.633], [6.342, 1.71, 7.565], [2.511, 9.424, 8.388], [1.383, 8.343, 5.879], [9.201, 1.16, 11.166], [2.467, 2.821, 7.326], [5.47, 8.047, 7.259], [5.261, 2.635, 6.749], [9.422, 6.828, 12.779], [9.355, 0.16, 6.515], [1.267, 4.969, 6.529], [10.402, 2.577, 6.44], [9.43, 6.233, 8.915], [3.481, 10.419, 5.73], [10.253, 1.352, 8.69], [2.003, 10.469, 9.496], [5.371, 6.545, 9.463], [2.72, 5.62, 6.209], [5.489, 5.963, 13.62], [0.597, 5.117, 13.821], [6.021, 1.831, 9.136], [2.592, 0.602, 11.923], [0.273, 10.292, 16.39], [7.583, 8.795, 5.93], [6.082, 9.27, 6.395], [5.212, 2.013, 10.505], [4.887, 8.892, 14.451], [9.033, 7.692, 9.466], [2.229, 6.995, 5.445], [9.055, 3.485, 10.121], [9.071, 9.065, 6.586], [2.196, 9.582, 5.16], [8.144, 1.433, 13.534], [1.453, 8.596, 7.485], [3.56, 4.339, 5.542], [9.033, 4.058, 12.891], [3.37, 10.364, 7.37], [10.095, 8.251, 10.55], [4.518, 7.212, 8.268], [3.714, 2.834, 6.229], [9.23, 9.553, 12.675], [1.032, 8.234, 12.84], [9.368, 0.684, 12.718], [10.054, 5.281, 12.59], [1.73, 10.048, 17.15], [10.008, 2.105, 10.123], [5.906, 3.226, 11.346], [3.457, 1.497, 5.299], [0.359, 10.349, 21.555], [3.864, 2.575, 21.763], [10.256, 1.313, 16.217], [9.004, 6.401, 19.504], [3.375, 1.39, 18.272], [7.362, 1.103, 23.144], [5.617, 3.875, 19.913], [7.358, 10.349, 21.557], [0.685, 1.724, 18.655], [4.026, 3.93, 17.821], [2.225, 3.984, 19.868], [5.61, 7.51, 23.575], [7.358, 5.2, 19.469], [3.862, 1.101, 23.142], [9.228, 2.681, 18.052], [7.442, 10.52, 19.338], [3.659, 10.681, 16.37], [2.11, 8.94, 22.04], [9.111, 3.693, 22.059], [9.109, 5.067, 23.529], [2.112, 2.253, 23.579], [8.968, 7.795, 17.957], [5.611, 8.94, 22.039], [0.222, 10.391, 19.403], [2.051, 3.062, 17.999], [5.66, 2.608, 18.188], [5.673, 7.82, 18.354], [3.962, 5.295, 19.404], [3.942, 10.443, 19.537], [7.36, 6.36, 23.154], [3.86, 6.36, 23.153], [5.608, 9.148, 19.951], [9.11, 7.509, 23.575], [5.609, 10.314, 23.506], [5.689, 6.445, 19.826], [2.108, 5.067, 23.528], [5.612, 3.692, 22.06], [5.404, 7.328, 14.518], [7.234, 3.939, 17.83], [5.484, 9.808, 15.76], [0.36, 6.359, 23.152], [3.336, 8.991, 15.199], [3.858, 5.1, 21.574], [0.361, 1.103, 23.143], [0.321, 4.27, 18.04], [7.28, 9.068, 17.938], [4.145, 6.648, 17.806], [0.359, 5.101, 21.573], [5.61, 5.068, 23.528], [7.361, 5.102, 21.573], [0.416, 7.46, 18.425], [0.361, 2.578, 21.764], [9.113, 10.312, 23.508], [2.109, 7.509, 23.573], [4.279, 4.958, 13.876], [3.861, 7.823, 21.758], [0.36, 7.823, 21.756], [9.111, 8.939, 22.04], [8.962, 3.834, 19.842], [5.69, 1.131, 19.531], [2.112, 3.692, 22.059], [9.112, 2.252, 23.581], [7.36, 7.823, 21.757], [7.362, 2.578, 21.765], [7.444, 1.406, 17.566], [3.02, 1.171, 14.784], [0.442, 5.62, 19.495], [5.613, 2.252, 23.582], [2.112, 10.314, 23.508], [2.09, 9.512, 19.862], [9.082, 9.148, 19.912], [3.856, 10.348, 21.555], [7.18, 6.519, 17.714], [6.256, 9.7, 13.521], [3.921, 3.178, 15.012], [6.844, 5.118, 14.104], [1.883, 6.791, 16.248], [9.084, 3.584, 16.055], [2.361, 7.783, 17.756], [7.126, 3.258, 12.893], [0.506, 7.143, 14.812], [2.313, 6.496, 19.515], [2.021, 10.086, 13.569], [9.81, 9.715, 17.586], [5.056, 1.806, 16.418], [9.276, 6.886, 16.139], [5.946, 2.537, 14.257], [4.084, 9.216, 17.954], [7.871, 5.28, 16.012], [0.173, 2.96, 14.771], [6.845, 0.914, 15.334], [1.96, 3.272, 16.006], [9.044, 1.169, 19.533]]}, "run_times": ["melt and quench of 2 cells with the learned potential PET-MAD, 64 runs (165 atoms): 2,137 to 4,841 s each on 4 vCPUs (AMD EPYC, Intel Xeon).", "r²SCAN relaxation, 127 runs (165 atoms): 140 to 736 s each on 16 vCPUs (AMD EPYC, Intel Xeon).", "HSE06 single point, 4 runs (165 atoms): 404 to 910 s each on 16 vCPUs (AMD EPYC, Intel Xeon)."]}